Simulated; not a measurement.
{"series": "Responses to fields and strains: ZrO2 with 2n La on cation sites, n Ce on cation sites and n anion vacancies, in a cell of 32 formula units, stress-free", "what_changes": "the number n", "about": "These values are gathered from the members' own records, and the series may have further members that aren't given here. A pair of members is compared in the methods that have both. The methods disagree on it if two put it in opposite orders, each by more than any stated margin, and it's otherwise too close to tell if one is within that margin. Signs are counted likewise. A percentage is null where the mean size is within the margin. Agreement between methods doesn't show that they're right.", "quantities": [{"quantity": "the polar phase's mean static permittivity", "methods_and_checks": ["DFT, for one domain at 0 K, from structures that the learned potential PET-MAD proposed. Each functional has its own relaxations. Against measurements, the static permittivity of stress-free cells in r²SCAN+rVV10 had errors of −31 to +145% (8 values) in HfO2 and its alloys and −11 to +27% (6 values) in ZrO2 and its alloys."], "members": [{"member": "n = 0 (Zr32O64)", "r²SCAN+rVV10": 25.0, "r²SCAN": 25.8, "PBEsol": 26.4, "LDA": 24.5, "HSE06": 24.8}, {"member": "n = 1 (Zr29La2CeO63)", "r²SCAN+rVV10": 27.2, "r²SCAN": 28.1, "PBEsol": 28.7, "LDA": 27.2, "HSE06": 27.0}, {"member": "n = 2 (Zr26La4Ce2O62)", "note": "In every method the polar cell lies 39 to 43% of the way from the pure phase to the tetragonal phase, so its piezoelectric constants can be far from an undistorted one's.", "r²SCAN+rVV10": 29.4, "r²SCAN": 30.6, "PBEsol": 31.6, "LDA": 30.7, "HSE06": 29.9}], "agreement": {"margin": 0.3, "all methods": {"on_each_member's_sign": {"agree": 3, "disagree": 0}, "on_each_pair's_order": {"agree": 3, "disagree": 0}}, "r²SCAN against r²SCAN+rVV10": {"on_each_member's_sign": {"agree": 3, "disagree": 0}, "on_each_pair's_order": {"agree": 3, "disagree": 0}, "mean_difference": 0.967, "mean_absolute_difference_as_percent_of_the_mean_size": 3.6, "mean_absolute_difference_in_changes_between_members_as_percent_of_their_mean_size": 9.1}, "PBEsol against r²SCAN+rVV10": {"on_each_member's_sign": {"agree": 3, "disagree": 0}, "on_each_pair's_order": {"agree": 3, "disagree": 0}, "mean_difference": 1.7, "mean_absolute_difference_as_percent_of_the_mean_size": 6.3, "mean_absolute_difference_in_changes_between_members_as_percent_of_their_mean_size": 18.2}, "LDA against r²SCAN+rVV10": {"on_each_member's_sign": {"agree": 3, "disagree": 0}, "on_each_pair's_order": {"agree": 3, "disagree": 0}, "mean_difference": 0.267, "mean_absolute_difference_as_percent_of_the_mean_size": 2.2, "mean_absolute_difference_in_changes_between_members_as_percent_of_their_mean_size": 40.9}, "HSE06 against r²SCAN+rVV10": {"on_each_member's_sign": {"agree": 3, "disagree": 0}, "on_each_pair's_order": {"agree": 3, "disagree": 0}, "mean_difference": 0.0333, "mean_absolute_difference_as_percent_of_the_mean_size": 1.1, "mean_absolute_difference_in_changes_between_members_as_percent_of_their_mean_size": 15.9}}}, {"quantity": "the polar phase's e33, in C/m²", "methods_and_checks": ["DFT, for one domain at 0 K, from structures that the learned potential PET-MAD proposed. Each functional has its own relaxations. Signs are for an axis along the polarisation, as counted from the fluorite structure. This quantity wasn't checked against measurements in HfO2 or ZrO2."], "members": [{"member": "n = 0 (Zr32O64)", "r²SCAN+rVV10": -1.66, "r²SCAN": -1.48, "PBEsol": -1.56, "LDA": -1.78, "HSE06": -1.41}, {"member": "n = 1 (Zr29La2CeO63)", "r²SCAN+rVV10": -1.68, "r²SCAN": -1.46, "PBEsol": -1.5, "LDA": -1.71, "HSE06": -1.37}, {"member": "n = 2 (Zr26La4Ce2O62)", "note": "In every method the polar cell lies 39 to 43% of the way from the pure phase to the tetragonal phase, so its piezoelectric constants can be far from an undistorted one's.", "r²SCAN": -0.64, "PBEsol": -0.61, "LDA": -0.66, "HSE06": -0.77}]}, {"quantity": "the polar phase's d33 with its plane clamped, in pm/V", "methods_and_checks": ["DFT, for one domain at 0 K, from structures that the learned potential PET-MAD proposed. Each functional has its own relaxations. Signs are for an axis along the polarisation, as counted from the fluorite structure. This quantity wasn't checked against measurements in HfO2 or ZrO2."], "members": [{"member": "n = 0 (Zr32O64)", "r²SCAN+rVV10": -4.43, "r²SCAN": -3.9, "PBEsol": -4.29, "LDA": -4.76, "HSE06": -3.56}, {"member": "n = 1 (Zr29La2CeO63)", "r²SCAN+rVV10": -4.83, "r²SCAN": -4.17, "PBEsol": -4.41, "LDA": -4.79, "HSE06": -3.76}, {"member": "n = 2 (Zr26La4Ce2O62)", "note": "In every method the polar cell lies 39 to 43% of the way from the pure phase to the tetragonal phase, so its piezoelectric constants can be far from an undistorted one's.", "r²SCAN": -1.79, "PBEsol": -1.7, "LDA": -1.77, "HSE06": -2.09}]}, {"quantity": "the tetragonal phase's mean static permittivity", "methods_and_checks": ["DFT, for one domain at 0 K, from structures that the learned potential PET-MAD proposed. Each functional has its own relaxations. Against measurements, the static permittivity of stress-free cells in r²SCAN+rVV10 had errors of −31 to +145% (8 values) in HfO2 and its alloys and −11 to +27% (6 values) in ZrO2 and its alloys."], "members": [{"member": "n = 0 (Zr32O64)", "r²SCAN+rVV10": 48.7, "r²SCAN": 56.8, "PBEsol": 51.5, "LDA": 40.2, "HSE06": 52.3}, {"member": "n = 1 (Zr29La2CeO63)", "note": "In r²SCAN and HSE06 the tetragonal cell has distorted with the cell's own period, and only 63 to 79% of the Hf and Zr that could have eight bonds keep them. That can halve its permittivity.", "r²SCAN+rVV10": 42.7, "r²SCAN": 47.2, "PBEsol": 45.1, "LDA": 38.1, "HSE06": 39.3}, {"member": "n = 2 (Zr26La4Ce2O62)", "note": "In every method the tetragonal cell has distorted with the cell's own period, and only 46 to 51% of the Hf and Zr that could have eight bonds keep them. That can halve its permittivity.", "r²SCAN+rVV10": 34.8, "r²SCAN": 39.7, "PBEsol": 38.3, "LDA": 35.5, "HSE06": 41.0}], "agreement": {"margin": 0.4, "all methods": {"on_each_member's_sign": {"agree": 3, "disagree": 0}, "on_each_pair's_order": {"agree": 2, "disagree": 1}}, "r²SCAN against r²SCAN+rVV10": {"on_each_member's_sign": {"agree": 3, "disagree": 0}, "on_each_pair's_order": {"agree": 3, "disagree": 0}, "mean_difference": 5.83, "mean_absolute_difference_as_percent_of_the_mean_size": 13.9, "mean_absolute_difference_in_changes_between_members_as_percent_of_their_mean_size": 25.9}, "PBEsol against r²SCAN+rVV10": {"on_each_member's_sign": {"agree": 3, "disagree": 0}, "on_each_pair's_order": {"agree": 3, "disagree": 0}, "mean_difference": 2.9, "mean_absolute_difference_as_percent_of_the_mean_size": 6.9, "mean_absolute_difference_in_changes_between_members_as_percent_of_their_mean_size": 7.9}, "LDA against r²SCAN+rVV10": {"on_each_member's_sign": {"agree": 3, "disagree": 0}, "on_each_pair's_order": {"agree": 3, "disagree": 0}, "mean_difference": -4.13, "mean_absolute_difference_as_percent_of_the_mean_size": 10.9, "mean_absolute_difference_in_changes_between_members_as_percent_of_their_mean_size": 66.2}, "HSE06 against r²SCAN+rVV10": {"on_each_member's_sign": {"agree": 3, "disagree": 0}, "on_each_pair's_order": {"agree": 2, "disagree": 1}, "mean_difference": 2.13, "mean_absolute_difference_as_percent_of_the_mean_size": 10.5, "mean_absolute_difference_in_changes_between_members_as_percent_of_their_mean_size": 69.1}}}, {"quantity": "the monoclinic phase's mean static permittivity", "methods_and_checks": ["DFT, for one domain at 0 K, from structures that the learned potential PET-MAD proposed. Each functional has its own relaxations. Against measurements, the static permittivity of stress-free cells in r²SCAN+rVV10 had errors of −31 to +145% (8 values) in HfO2 and its alloys and −11 to +27% (6 values) in ZrO2 and its alloys."], "members": [{"member": "n = 0 (Zr32O64)", "r²SCAN+rVV10": 19.8, "r²SCAN": 20.1, "PBEsol": 20.6, "LDA": 19.5, "HSE06": 19.2}, {"member": "n = 1 (Zr29La2CeO63)", "r²SCAN+rVV10": 21.3, "r²SCAN": 22.0, "PBEsol": 22.3, "LDA": 20.8, "HSE06": 21.2}, {"member": "n = 2 (Zr26La4Ce2O62)", "r²SCAN+rVV10": 22.1, "r²SCAN": 22.6, "PBEsol": 22.8, "LDA": 21.4, "HSE06": 21.8}], "agreement": {"margin": 0.2, "all methods": {"on_each_member's_sign": {"agree": 3, "disagree": 0}, "on_each_pair's_order": {"agree": 3, "disagree": 0}}, "r²SCAN against r²SCAN+rVV10": {"on_each_member's_sign": {"agree": 3, "disagree": 0}, "on_each_pair's_order": {"agree": 3, "disagree": 0}, "mean_difference": 0.5, "mean_absolute_difference_as_percent_of_the_mean_size": 2.4, "mean_absolute_difference_in_changes_between_members_as_percent_of_their_mean_size": 17.4}, "PBEsol against r²SCAN+rVV10": {"on_each_member's_sign": {"agree": 3, "disagree": 0}, "on_each_pair's_order": {"agree": 3, "disagree": 0}, "mean_difference": 0.833, "mean_absolute_difference_as_percent_of_the_mean_size": 4.0, "mean_absolute_difference_in_changes_between_members_as_percent_of_their_mean_size": 13.0}, "LDA against r²SCAN+rVV10": {"on_each_member's_sign": {"agree": 3, "disagree": 0}, "on_each_pair's_order": {"agree": 3, "disagree": 0}, "mean_difference": -0.5, "mean_absolute_difference_as_percent_of_the_mean_size": 2.4, "mean_absolute_difference_in_changes_between_members_as_percent_of_their_mean_size": 17.4}, "HSE06 against r²SCAN+rVV10": {"on_each_member's_sign": {"agree": 3, "disagree": 0}, "on_each_pair's_order": {"agree": 3, "disagree": 0}, "mean_difference": -0.333, "mean_absolute_difference_as_percent_of_the_mean_size": 1.6, "mean_absolute_difference_in_changes_between_members_as_percent_of_their_mean_size": 21.7}}}]}